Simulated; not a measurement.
{"formula": "C10H22O2Sn", "space_group": "P-1", "property": "effective masses", "method": {"name": "r²SCAN+rVV10 without spin–orbit coupling or phonons, as the bare bands' conductivity masses, averaged over each edge's carriers at 300 K", "program": "The DFT code and BoltzTraP2 26.3.1"}, "notes": ["A carrier's mass is the harmonic mean over directions.", "The distance to the next band is the least at one k-point, among the states within 0.1 eV of the edge.", "Spin–orbit coupling on its heavy atoms can change the masses markedly.", "Values are capped at 50 mₑ. A heavier mass is only rough, and the interpolation's noise can make it far too light.", "Coordinates of k are in the reciprocal axes of the conventional cell.", "The remaining notes are on the crystal's structure and ground state.", "The gap in r²SCAN+rVV10 is typically 20 to 30% too narrow, by our tests."], "caution": "Some of these results are doubtful; see the notes after them.", "structure": {"cell": {"a": 6.07, "b": 9.339, "c": 10.991, "alpha": 73.75, "beta": 81.71, "gamma": 84.14}, "sites": [["Sn", "2i", 0.2408, 0.105, 0.4725], ["H", "2i", 0.0025, 0.1338, 0.0061], ["H", "2i", -0.0006, 0.9961, 0.8424], ["H", "2i", 0.1457, 0.5966, 1.0056], ["H", "2i", 0.1554, 0.7147, 0.6562], ["H", "2i", 0.1904, 0.5341, 0.8659], ["H", "2i", 0.2025, 0.6037, 0.3109], ["H", "2i", 0.1916, 0.8148, 0.3971], ["H", "2i", 0.194, 0.3581, 0.196], ["H", "2i", 0.1894, 0.1785, 0.72], ["H", "2i", 0.243, 0.3074, 0.0505], ["H", "2i", 0.189, 0.3263, 0.7908], ["H", "2i", 0.2539, 0.9134, 0.8986], ["H", "2i", 0.251, 0.8483, 0.1532], ["H", "2i", 0.2217, 0.3636, 0.6223], ["H", "2i", 0.2809, 0.1711, 0.195], ["H", "2i", 0.3446, 0.8262, 0.6911], ["H", "2i", 0.3804, 0.6511, 0.8923], ["H", "2i", 0.429, 0.5085, 0.392], ["H", "2i", 0.4003, 0.7132, 0.4901], ["H", "2i", 0.4477, 0.5464, 0.2243], ["H", "2i", 0.4637, 0.9627, 0.1564], ["H", "2i", 0.5239, 0.8159, 0.0817], ["C", "2i", 0.0666, 0.7672, 0.8356], ["C", "2i", 0.0808, 0.8933, 0.8961], ["C", "2i", 0.1667, 0.8102, 0.695], ["C", "2i", 0.1767, 0.2696, 0.1513], ["C", "2i", 0.204, 0.6291, 0.9036], ["C", "2i", 0.2649, 0.2831, 0.7104], ["C", "2i", 0.3846, 0.5913, 0.3053], ["C", "2i", 0.3724, 0.8007, 0.4019], ["C", "2i", 0.4274, 0.8486, 0.1628], ["C", "2i", 0.4824, 0.7414, 0.2889], ["O", "2i", 0.0624, 0.941, 0.6181], ["O", "2i", 0.4508, 0.937, 0.4072]], "relaxed_in": "r²SCAN+rVV10", "starting_structure": "a measured one from the Crystallography Open Database"}, "values": {"electron_mass_mₑ": 3.4, "electron_masses_by_direction_mₑ": {"at 17° from [10−1]": 1.8, "at 16° from [101]": 3.2, "at 2° from the normal to the ac plane": 34}, "electron_density_of_states_mass_mₑ": 4.7, "effective_density_of_conduction_states_at_300_K_per_cm3": 2.6e+20, "conduction_bottom_at": "near k = (−0.06, 0.21, 0.42)", "distance_to_the_next_conduction_band_eV": 0.23, "hole_mass_mₑ": 3.2, "hole_masses_by_direction_mₑ": {"along a": 1.1, "at 8° from c": 37, "at 2° from the normal to the ac plane": "over 50"}, "hole_density_of_states_mass_mₑ": 5.5, "effective_density_of_valence_states_at_300_K_per_cm3": 3.2e+20, "valence_top_at": "zone-boundary point k = (0, 0.5, 0.5)", "distance_to_the_next_valence_band_eV": 1.21}, "ground_state": {"method": "r²SCAN+rVV10", "program": "dft", "energy_above_hull_meV_per_atom": 85, "magnetic_order": "none"}, "notes_on_the_results": {"notes": ["The conduction band comes within 0.02 eV of its bottom at the zone-boundary point k = (0, 0.5, 0.5) too.", "Holes, whose edge lies at the zone-boundary point k = (0, 0.5, 0.5): 1.10 mₑ along a, 36.6 at 8° from c and 320 at 2° from the normal to the ac plane, with a harmonic mean of 3.19. Their density-of-states mass, with all bands and valleys, is 5.49 mₑ. At the edge's own wavevector, the next band lies 1.39 eV lower. Among the states within 0.1 eV of the edge, that vertical distance falls to about 1.21 eV.", "The remaining notes are on the crystal's structure and ground state.", "Its volume ends 5% smaller than in the measured structure from which it began. The calculation leaves out thermal and zero-point expansion."], "on_the_method": {"known_error": "We have no test on bands as narrow as its electrons' and holes', whose masses depend strongly on the functional, and whose real carriers often hop as small polarons."}}, "run_times": {"this_property": ["r²SCAN+rVV10 single point with band energies, 6 runs (70 atoms, 24 k-points): from 12 s (bands at 1 k-point) to 60 s (bands at 320 k-points) on 16 vCPUs (AMD EPYC), summing to 3.8 min.", "BoltzTraP2, band interpolation and Boltzmann transport (70 atoms, 3 bands, 570 irreducible k-points): 6 s on 4 vCPUs (AMD EPYC).", "Together these used 62 vCPU-minutes."]}}